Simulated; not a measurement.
{"formula": "Mo2P4O15", "space_group": "P2_1", "property": "electric field gradients and quadrupole couplings", "method": {"name": "r²SCAN+U (U = 2.7 eV on Mo)", "program": "dft", "known_error": "In our tests on 74 crystals, none a known magnet or with a U, 83 quadrupole couplings lay typically 10% from the measured ones, but small ones can be far off, and in four salts with nearly degenerate d orbitals Fe's Mössbauer splittings were mostly 1.6 to 3 times too large."}, "notes": ["The gradients are for atoms at rest. Vzz is the tensor's principal value of largest size. A coupling is the size of eQVzz/h, for the isotope's tabulated quadrupole moment Q (Stone, IAEA, INDC(NDS)-0833, 2021). A site's number counts its element's sites in the structure's order.", "The gradients are those of the magnetic state, whose order, uneven filling of the orbitals or slight distortion can give a site a gradient or an asymmetry that the structure's symmetry forbids. Where it makes a site's atoms differ, the largest is given. An NQR line leaves out the hyperfine field of that order, which would split it.", "The remaining notes are on the crystal's structure and ground state.", "The gap in r²SCAN+U may be too narrow, but a U on Mo or W can also open a gap in a crystal that is really a metal.", "r²SCAN+U can choose the wrong magnetic order, or give one to a crystal that really has none.", "A U can give moments to a compound with one d electron that really has none, as it does the metal SrVO₃, and VO₂, whose ions really pair."], "caution": "The crystal's structure or ground state is in some doubt; see the notes after the results.", "structure": {"cell": {"a": 8.351, "b": 6.64, "c": 10.843, "beta": 105.84}, "sites": [["Mo", "2a", 0.1912, 0, 0.4075], ["Mo", "2a", 0.2109, 0.9945, 0.9042], ["P", "2a", 0.1742, 0.3087, 0.142], ["P", "2a", 0.1898, 0.6976, 0.6574], ["P", "2a", 0.4152, 0.3752, 0.6109], ["P", "2a", 0.4178, 0.6298, 0.1442], ["O", "2a", 0.016, 0.4222, 0.0753], ["O", "2a", 0.0371, 0.5816, 0.5834], ["O", "2a", 0.1541, 0.7851, 0.3274], ["O", "2a", 0.1608, 0.1625, 0.7872], ["O", "2a", 0.1612, 0.1867, 0.2555], ["O", "2a", 0.1897, 0.748, 0.793], ["O", "2a", 0.2272, 0.8785, 0.5854], ["O", "2a", 0.2445, 0.1915, 0.0496], ["O", "2a", 0.2801, 0.2749, 0.5118], ["O", "2a", 0.3085, 0.7811, 0.0612], ["O", "2a", 0.3125, 0.4746, 0.2003], ["O", "2a", 0.3446, 0.5486, 0.6797], ["O", "2a", 0.4454, 0.9632, 0.4337], ["O", "2a", 0.4632, 0.0181, 0.9126], ["O", "2a", 0.4805, 0.2234, 0.7242]], "relaxed_in": "r²SCAN+U (U = 2.7 eV on Mo)", "starting_structure": "a calculated one from the Materials Project"}, "values": {"sites": {"Mo1": {"Vzz_1e21_V_per_m2": -1.45, "asymmetry": 0.32, "isotope": "95Mo", "quadrupole_coupling_size_MHz": 0.773, "highest_NQR_line_MHz": 0.228}, "Mo2": {"Vzz_1e21_V_per_m2": -5.2, "asymmetry": 0.49, "isotope": "95Mo", "quadrupole_coupling_size_MHz": 2.77, "highest_NQR_line_MHz": 0.795}, "P1": {"Vzz_1e21_V_per_m2": 4.51, "asymmetry": 0.12}, "P2": {"Vzz_1e21_V_per_m2": 4.71, "asymmetry": 0.08}, "P3": {"Vzz_1e21_V_per_m2": -6.37, "asymmetry": 0.6}, "P4": {"Vzz_1e21_V_per_m2": -6.11, "asymmetry": 0.68}, "O1": {"Vzz_1e21_V_per_m2": 10.7, "asymmetry": 0.1, "Vzz_axis": "towards a neighbouring P", "isotope": "17O", "quadrupole_coupling_size_MHz": 6.6, "highest_NQR_line_MHz": 1.98}, "O2": {"Vzz_1e21_V_per_m2": 10.5, "asymmetry": 0.11, "Vzz_axis": "at 13° to its shortest bond (to P)", "isotope": "17O", "quadrupole_coupling_size_MHz": 6.5, "highest_NQR_line_MHz": 1.95}, "O3": {"Vzz_1e21_V_per_m2": -5.42, "asymmetry": 0.04, "Vzz_axis": "at 13° to its shortest bond (to Mo)", "isotope": "17O", "quadrupole_coupling_size_MHz": 3.35, "highest_NQR_line_MHz": 1.01}, "O4": {"Vzz_1e21_V_per_m2": -5.13, "asymmetry": 0.15, "Vzz_axis": "towards a neighbouring Mo", "isotope": "17O", "quadrupole_coupling_size_MHz": 3.17, "highest_NQR_line_MHz": 0.948}, "O5": {"Vzz_1e21_V_per_m2": 11.6, "asymmetry": 0.08, "Vzz_axis": "towards a neighbouring P", "isotope": "17O", "quadrupole_coupling_size_MHz": 7.19, "highest_NQR_line_MHz": 2.15}, "O6": {"Vzz_1e21_V_per_m2": 10.4, "asymmetry": 0.3, "Vzz_axis": "towards a neighbouring P", "isotope": "17O", "quadrupole_coupling_size_MHz": 6.45, "highest_NQR_line_MHz": 1.9}, "O7": {"Vzz_1e21_V_per_m2": 10.7, "asymmetry": 0.21, "Vzz_axis": "towards a neighbouring P", "isotope": "17O", "quadrupole_coupling_size_MHz": 6.65, "highest_NQR_line_MHz": 1.98}, "O8": {"Vzz_1e21_V_per_m2": 10.7, "asymmetry": 0.11, "Vzz_axis": "towards a neighbouring P", "isotope": "17O", "quadrupole_coupling_size_MHz": 6.59, "highest_NQR_line_MHz": 1.97}, "O9": {"Vzz_1e21_V_per_m2": 9.43, "asymmetry": 0.21, "Vzz_axis": "towards a neighbouring P", "isotope": "17O", "quadrupole_coupling_size_MHz": 5.84, "highest_NQR_line_MHz": 1.74}, "O10": {"Vzz_1e21_V_per_m2": 9.61, "asymmetry": 0.11, "Vzz_axis": "towards a neighbouring P", "isotope": "17O", "quadrupole_coupling_size_MHz": 5.95, "highest_NQR_line_MHz": 1.78}, "O11": {"Vzz_1e21_V_per_m2": 14.0, "asymmetry": 0.42, "Vzz_axis": "at 20° to its shortest bond (to P)", "isotope": "17O", "quadrupole_coupling_size_MHz": 8.66, "highest_NQR_line_MHz": 2.52}, "O12": {"Vzz_1e21_V_per_m2": 14.1, "asymmetry": 0.34, "Vzz_axis": "at 20° to its shortest bond (to P)", "isotope": "17O", "quadrupole_coupling_size_MHz": 8.75, "highest_NQR_line_MHz": 2.57}, "O13": {"Vzz_1e21_V_per_m2": 10.8, "asymmetry": 0.21, "Vzz_axis": "towards a neighbouring P", "isotope": "17O", "quadrupole_coupling_size_MHz": 6.71, "highest_NQR_line_MHz": 2.0}, "O14": {"Vzz_1e21_V_per_m2": 10.8, "asymmetry": 0.28, "Vzz_axis": "towards a neighbouring P", "isotope": "17O", "quadrupole_coupling_size_MHz": 6.69, "highest_NQR_line_MHz": 1.98}, "O15": {"Vzz_1e21_V_per_m2": 15.8, "asymmetry": 0.04, "Vzz_axis": "towards a neighbouring P", "isotope": "17O", "quadrupole_coupling_size_MHz": 9.8, "highest_NQR_line_MHz": 2.94}}}, "ground_state": {"method": "r²SCAN+U", "program": "dft", "energy_above_hull_meV_per_atom": 0, "magnetic_order": "antiferromagnetic"}, "notes_on_the_results": {"notes": ["By Löwdin's projections, O11's p orbital along the axis of Vzz holds 1.48 electrons, and the two across it 1.81 each on average; O12's p orbital along the axis of Vzz holds 1.48 electrons, and the two across it 1.82 each on average; O15's p orbital along the axis of Vzz holds 1.49 electrons, and the two across it 1.84 each on average. These counts move charge from anions to cations, so they compare only between sites with like neighbours, and to about 0.03 electron. In our tests such counts followed large changes of a gradient, but not always those of about 10%.", "The remaining notes are on the crystal's structure and ground state.", "The crystal's relaxation began in space group Pc with 42 atoms in the primitive cell, and didn't keep that symmetry.", "The pattern of the opposed spins is in doubt, since the order that was lowest in rougher runs seems to lack a change of structure by which the ground state gained.", "The electrons with a U may settle in several states, and this is the lowest that a search found in this cell."]}, "run_times": {"this_property": ["r²SCAN+U single point with electric field gradients (42 atoms, 72 k-points, spin-polarised): 2.9 min on 16 vCPUs (AMD EPYC).", "r²SCAN+U single point (42 atoms, 72 k-points, spin-polarised): 3.8 min on 16 vCPUs (AMD EPYC).", "Together these used 1.8 vCPU-hours."]}}